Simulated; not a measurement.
{"formula": "CsRbHBr3", "space_group": "Cmcm", "property": "electric field gradients and quadrupole couplings", "method": {"name": "r²SCAN+rVV10", "program": "dft", "known_error": "In our tests on 74 crystals, 83 quadrupole couplings of various elements lay typically 10% from the measured ones, and within 25% four times in five, though small ones can be far off."}, "notes": ["The gradients are for atoms at rest. Vzz is the tensor's principal value of largest size. A coupling is the size of eQVzz/h, for the isotope's tabulated quadrupole moment Q (Stone, IAEA, INDC(NDS)-0833, 2021). A site's number counts its element's sites in the structure's order.", "Our tests had no ²H.", "The remaining notes are on the crystal's structure and ground state.", "The gap of a halide in r²SCAN+rVV10 is typically 25 to 35% too narrow, by our tests."], "structure": {"cell": {"a": 5.127, "b": 17.26, "c": 10.468}, "sites": [["Cs", "4c", 0, 0.2578, 0.25], ["Rb", "4a", 0, 0, 0], ["H", "4c", 0, 0.6277, 0.25], ["Br", "4c", 0, 0.8894, 0.25], ["Br", "8f", 0, 0.3692, 0.587]], "relaxed_in": "r²SCAN+rVV10", "starting_structure": "a calculated one from the Alexandria database"}, "values": {"sites": {"Cs": {"Vzz_1e21_V_per_m2": 6.22, "asymmetry": 0.66, "isotope": "133Cs", "quadrupole_coupling_size_MHz": 0.516, "highest_NQR_line_MHz": 0.105}, "Rb": {"Vzz_1e21_V_per_m2": -6.36, "asymmetry": 0.25, "isotope": "87Rb", "quadrupole_coupling_size_MHz": 20.5, "highest_NQR_line_MHz": 10.4}, "H": {"Vzz_1e21_V_per_m2": 0.44, "asymmetry": 0.05, "isotope": "2H", "quadrupole_coupling_size_MHz": 0.031, "highest_NQR_line_MHz": 0.023}, "Br1": {"Vzz_1e21_V_per_m2": 1.38, "asymmetry": 0.23, "Vzz_axis": "along b", "isotope": "79Br", "quadrupole_coupling_size_MHz": 10.3, "highest_NQR_line_MHz": 5.18}, "Br2": {"Vzz_1e21_V_per_m2": 28.3, "asymmetry": 0.04, "Vzz_axis": "along c (towards a neighbouring H)", "isotope": "79Br", "quadrupole_coupling_size_MHz": 212, "highest_NQR_line_MHz": 106}}}, "ground_state": {"method": "r²SCAN+rVV10", "program": "dft", "energy_above_hull_meV_per_atom": 60, "magnetic_order": "none"}, "notes_on_the_results": {"notes": ["By Löwdin's projections, Br1's p orbital along the axis of Vzz holds 1.87 electrons, and the two across it 1.89 each on average; Br2's p orbital along the axis of Vzz holds 1.58 electrons, and the two across it 1.92 each on average. These counts move charge from anions to cations, so they compare only between sites with like neighbours, and to about 0.03 electron. In our tests such counts followed large changes of a gradient, but not always those of about 10%."]}, "run_times": {"this_property": ["r²SCAN+rVV10 single point with electric field gradients (12 atoms, 96 k-points): 36 s on 4 vCPUs (Intel Xeon).", "r²SCAN+rVV10 single point (12 atoms, 96 k-points): 39 s on 4 vCPUs (Intel Xeon).", "Together these used 5.0 vCPU-minutes."]}}